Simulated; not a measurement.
{"property": "hyperfine couplings of a paramagnetic defect, as ESR and ENDOR would see them", "host": "monoclinic HfO₂", "formula": "HfO2", "defect": "Ca on a site of Hf next to Si on a site of Hf", "symbol": "Ca_Hf–Si_Hf", "charge": -1, "spin_S": "1/2", "method": "Every coupling is calculated by DFT, and not measured, in the plane-wave PAW program VASP 6.6.1 (a patched build), with the tensors as in Szász, Hornos, Marsman and Gali (Phys. Rev. B 88, 075202). Each is under its method's name: the screened hybrid HSE06; DD-PBE0, an unscreened hybrid with a share of 1/ε∞ = 0.22 of exact exchange (with ε∞ from r²SCAN in our DFT code); the meta-GGA r²SCAN; or the GGA PBEsol. With less exact exchange a trapped carrier tends to spread further. The cell has 144 sites, on r²SCAN's lattice from our DFT code, with the Γ point alone, a cutoff of 400 eV and the PAW files Ca_sv_GW, Hf_sv, O and Si_GW. The starting structure and the spin came from an earlier search over sites, shapes and spins, in r²SCAN and HSE06 in our DFT code. HSE06 relaxed it at that spin, aiming at forces under 0.05 eV/Å. Each method was then made self-consistent at that one structure and spin, from HSE06's orbitals. The contact term includes VASP's perturbative term for the core's polarisation at O, which VASP finds with a GGA's potential in every method. It leaves out the frozen core's polarisation at Ca, Hf and Si. No quadrupole coupling is given for Hf, as the field gradient there depends too much on the PAW file or on spin–orbit coupling. The calculation is scalar-relativistic, with no spin–orbit coupling, and so has no g shift and no orbital term. It has no vibrations either. Nuclear spins, moments and abundances are from EasySpin's table, after Stone (IAEA INDC(NDS)-0658 and 0650).", "lab_check": "For nuclei other than transition-metal guests' own, the method passed its check against 73 measured couplings of 45 centres: HSE06's median error in a coupling's size was 7%, with 65 within 30%. DD-PBE0's was 7%, r²SCAN's 10% and PBEsol's 19%. HSE06's median error in 16 measured quadrupole couplings' sizes was 8%, and 58 of 71 centres had the point group of their source's model. Signs weren't checked, and many of the measured values were read from abstracts or from others' tables. Another 8 measured centres have no finished calculation.", "known_error": "In tests in HSE06 on a few centres, the largest coupling of the atom with the most spin changed by up to 7% in a cell twice as large (5 centres, in SiC, AlN, Si₃N₄ and HfO₂), by up to 3% with a higher cutoff and finer grids (9 centres), and by under 1% when relaxed further (10). In the first two of those tests, weaker couplings changed by up to 11% and 6%. All of those were at the Γ point. For five more centres in smaller cells of InGaZnO₄, In₂O₃ and ZnO, three of them at a mean-value point, the higher cutoff and finer grids changed none by over 4%. In narrower gaps the spin reaches further, and the errors are larger: for Se⁺ in Si, in PBEsol, 512 sites on a mesh changed the nearest Si's coupling by about 20%, and a weaker one by over a factor of two. Each PAW file was tested on a few small radicals or free ions, against all-electron X2C in PySCF in the same functional, with the coupling's operator by our own code. Each isotope below has VASP's error in a for the worst test with s-like spin, and for the worst with pure p or d spin, whose a comes from polarisation alone, where there was such a test. Those errors are percentages of the all-electron HSE06 value, and a positive one lies on the side away from zero. With p or d spin, much of r²SCAN's and PBEsol's difference from HSE06 in a is this error in the core's treatment, so b and the atoms' spins compare the functionals more fairly. The field gradients weren't tested in that way. Quadrupole couplings of B, Zn, Ga, Ge and In may be somewhat off. Searching 61 defects again, with three times the random moves, found a lower state at 7 of their 183 stable charges (4%).", "definitions": "Couplings are for H = S·A·I, with the state's whole spin S, and include the sign of the isotope's magnetic moment. The isotropic part a is the contact term. The axial part b is half of the dipolar principal value of largest size, so an axial tensor has a + 2b along its axis and a − b across it. At g = 2, 28.0 MHz splits a line by 1 mT. Vzz is the electric field gradient's principal value of largest size, and η is |Vxx − Vyy|/|Vzz|. In the methods other than HSE06, b and Vzz are from the principal values whose axes lie nearest to HSE06's. An atom's spin is the net spin, in electrons, of all the space that is nearer to it than to any other atom, so a vacancy's is shared among its neighbours. The parts by angular momentum are those within its PAW sphere, which misses much of a diffuse orbital and can take in some of a neighbour's. Places are in Å from the defect's middle. They and the axes are in the Cartesian frame of the primitive cell below. A small v is a vacancy.", "notes": ["In the search this charge was never the lowest, at any Fermi level in the gap, so it would be seen only out of equilibrium, as after light or irradiation."], "structure_in_HSE06": {"in_words": "One Ca lies on a 7-fold site of Hf, with 7 O at 2.19 to 2.78 Å. One Si lies 0.46 Å from a 7-fold site of Hf, with 5 O at 1.67 to 1.84 Å. Those two atoms are 3.96 Å apart.", "atoms_as_element_x_y_z_spin": ["Ca -1.33 1.44 0.30 0.00", "Si 1.33 -1.44 -0.30 0.00", "O -0.17 -2.18 -0.38 0.01", "O 1.03 0.00 0.62 0.50", "O 2.42 -2.47 -1.26 0.00", "O 0.83 -0.51 -1.79 0.02", "O 2.10 -2.32 1.13 0.00", "O -0.19 3.15 -0.44 0.00", "O -2.11 -0.05 -1.18 0.00", "O -0.55 2.18 2.28 0.00", "O -2.58 -0.11 1.56 0.00", "O -3.04 2.69 1.38 0.00", "O -2.60 2.63 -1.39 0.00", "O 3.23 0.14 -1.18 0.00", "O 2.83 0.17 1.70 0.47"]}, "spin_on_all_atoms_by_element": {"HSE06": {"Ca": 0.0, "Hf": -0.02, "O": 1.02, "Si": 0.0}, "DD-PBE0": {"Ca": 0.0, "Hf": -0.02, "O": 1.02, "Si": 0.0}, "r²SCAN": {"Ca": 0.0, "Hf": -0.02, "O": 1.02, "Si": 0.0}, "PBEsol": {"Ca": 0.0, "Hf": -0.01, "O": 1.01, "Si": 0.0}}, "isotopes": {"²⁹Si": {"I": "1/2", "γ/2π_MHz/T": -8.465, "natural_abundance_percent": 4.6832, "tests_on_radicals": {"with s-like spin": {"all_electron_a_in_HSE06_MHz": -416, "VASP's_error_percent": {"HSE06": 1, "r²SCAN": -5, "PBEsol": 2}}, "with pure p spin": {"all_electron_a_in_HSE06_MHz": -145, "VASP's_error_percent": {"HSE06": 3, "r²SCAN": -15, "PBEsol": 8}}, "VASP's_error_in_b_in_HSE06_percent": -1}}, "⁴³Ca": {"I": "7/2", "γ/2π_MHz/T": -2.869, "Q_barn": -0.0408, "natural_abundance_percent": 0.135, "tests_on_radicals": {"with s-like spin": {"all_electron_a_in_HSE06_MHz": -299, "VASP's_error_percent": {"HSE06": 2, "r²SCAN": 3, "PBEsol": 3}}, "VASP's_error_in_b_in_HSE06_percent": -3}}, "¹⁷O": {"I": "5/2", "γ/2π_MHz/T": -5.774, "Q_barn": -0.0256, "natural_abundance_percent": 0.038, "tests_on_radicals": {"with s-like spin": {"all_electron_a_in_HSE06_MHz": -275, "VASP's_error_percent": {"HSE06": 3, "r²SCAN": 15, "PBEsol": 6}}, "with pure p spin": {"all_electron_a_in_HSE06_MHz": -58.8, "VASP's_error_percent": {"HSE06": 5, "r²SCAN": 69, "PBEsol": 19}}, "VASP's_error_in_b_in_HSE06_percent": 2}}, "¹⁷⁷Hf": {"I": "7/2", "γ/2π_MHz/T": 1.728, "Q_barn": 3.37, "natural_abundance_percent": 18.6, "tests_on_radicals": {"with pure d spin": "none", "with s-like spin": {"all_electron_a_in_HSE06_MHz": 511, "VASP's_error_percent": {"HSE06": 10, "r²SCAN": 10, "PBEsol": 12}}, "VASP's_error_in_b_in_HSE06_percent": -7}}}, "about_the_shells": "No symmetry was imposed on the runs. The approximate point group has those of the crystal's operations that keep the nearby atoms within 0.07 Å (0.2 Å in a flexible network, if its bonds match), and the main spins and their couplings within 15%, in HSE06 or on a mesh if one was run. Spins and tensors are averaged over it, since the supercell and its k-point often have less symmetry than the defect. Where they split like nuclei by more than that, the group found is too low. A shell is the nuclei of one element that lie about as far from the defect's middle and whose principal values match within about 5% of the largest, by symmetry or by chance. Its values are their mean, and its place, neighbours and axis are those of one of them. Only the defect's own atoms, those with the most spin and the most strongly coupled are given, and none that lies nearly as close to the defect's image in the next cell. The values are for one frozen structure, whose spin can be gathered on fewer atoms than ESR finds. A real centre that hops or tunnels between like distortions shows their average, and one on another of the host's sites may differ.", "approximate_point_group": "C1", "shells": [{"nucleus": "²⁹Si", "count": 1, "role": "the defect's own", "place_Å": "1.33 -1.44 -0.30", "from_the_nearest_atom_with_the_most_spin_Å": 1.73, "neighbours": "5 O at 1.67 to 1.84 Å", "spin_on_each_atom": {"HSE06": -0.004, "DD-PBE0": -0.004, "r²SCAN": -0.004, "PBEsol": -0.002}, "spin_in_its_sphere_in_HSE06": {"s": -0.002, "p": -0.004, "d": 0.001}, "isotropic_a_MHz": {"HSE06": 20.1, "DD-PBE0": 19.5, "r²SCAN": 20.6, "PBEsol": 17.5}, "axial_b_MHz": {"HSE06": -0.45, "DD-PBE0": -0.46, "r²SCAN": -0.34, "PBEsol": -0.45}, "principal_values_in_HSE06_MHz": [20.8, 20.2, 19.1], "axis_of_b_in_HSE06": "-0.36 0.73 0.58"}, {"nucleus": "⁴³Ca", "count": 1, "role": "the defect's own", "place_Å": "-1.33 1.44 0.30", "from_the_nearest_atom_with_the_most_spin_Å": 2.78, "neighbours": "7 O at 2.19 to 2.78 Å", "spin_on_each_atom": {"HSE06": 0.003, "DD-PBE0": 0.003, "r²SCAN": 0.004, "PBEsol": 0.004}, "spin_in_its_sphere_in_HSE06": {"p": 0.001}, "isotropic_a_MHz": {"HSE06": -1.44, "DD-PBE0": -1.49, "r²SCAN": -1.71, "PBEsol": -1.79}, "axial_b_MHz": {"HSE06": -0.44, "DD-PBE0": -0.44, "r²SCAN": -0.48, "PBEsol": -0.47}, "principal_values_in_HSE06_MHz": [-2.31, -1.01, -1.0], "axis_of_b_in_HSE06": "0.82 -0.56 0.11", "quadrupole_coupling_eQVzz/h_MHz": {"HSE06": -6.03, "DD-PBE0": -6.02, "r²SCAN": -6.04, "PBEsol": -5.77}, "η_in_HSE06": 0.65}, {"nucleus": "¹⁷O", "count": 1, "place_Å": "2.83 0.17 1.70", "from_the_nearest_atom_with_the_most_spin_Å": 2.1, "neighbours": "1 O at 2.10 Å and 3 Hf at 2.10 to 2.15 Å", "spin_on_each_atom": {"HSE06": 0.472, "DD-PBE0": 0.47, "r²SCAN": 0.462, "PBEsol": 0.438}, "spin_in_its_sphere_in_HSE06": {"s": 0.013, "p": 0.407}, "isotropic_a_MHz": {"HSE06": -78.8, "DD-PBE0": -75.3, "r²SCAN": -99.2, "PBEsol": -55.4}, "core's_part_of_a_in_HSE06_MHz": 66.7, "axial_b_MHz": {"HSE06": -78.1, "DD-PBE0": -77.6, "r²SCAN": -76.2, "PBEsol": -70.0}, "principal_values_in_HSE06_MHz": [-235, -0.97, -0.42], "axis_of_b_in_HSE06": "0.77 0.26 0.58", "quadrupole_coupling_eQVzz/h_MHz": {"HSE06": -6.47, "DD-PBE0": -6.44, "r²SCAN": -6.18, "PBEsol": -5.65}, "η_in_HSE06": 0.22}, {"nucleus": "¹⁷O", "count": 1, "role": "the one with the most spin in HSE06", "place_Å": "1.03 0.00 0.62", "neighbours": "1 Si at 1.73 Å, 1 Hf at 2.24 Å and 1 Ca at 2.78 Å", "spin_on_each_atom": {"HSE06": 0.496, "DD-PBE0": 0.492, "r²SCAN": 0.477, "PBEsol": 0.452}, "spin_in_its_sphere_in_HSE06": {"s": 0.012, "p": 0.424}, "isotropic_a_MHz": {"HSE06": -71.3, "DD-PBE0": -67.7, "r²SCAN": -92.6, "PBEsol": -47.7}, "core's_part_of_a_in_HSE06_MHz": 69.4, "axial_b_MHz": {"HSE06": -81.2, "DD-PBE0": -80.5, "r²SCAN": -78.0, "PBEsol": -71.3}, "principal_values_in_HSE06_MHz": [-234, 10.1, 9.67], "axis_of_b_in_HSE06": "0.87 0.02 0.50", "quadrupole_coupling_eQVzz/h_MHz": {"HSE06": 8.2, "DD-PBE0": 8.13, "r²SCAN": 7.76, "PBEsol": 7.31}, "η_in_HSE06": 0.62}, {"nucleus": "¹⁷⁷Hf", "count": 1, "place_Å": "1.10 1.11 2.56", "from_the_nearest_atom_with_the_most_spin_Å": 2.24, "neighbours": "7 O at 1.99 to 2.27 Å", "spin_on_each_atom": {"HSE06": -0.015, "DD-PBE0": -0.014, "r²SCAN": -0.013, "PBEsol": -0.01}, "spin_in_its_sphere_in_HSE06": {"s": -0.001, "p": -0.001, "d": -0.014}, "isotropic_a_MHz": {"HSE06": -20.7, "DD-PBE0": -19.9, "r²SCAN": -18.3, "PBEsol": -14.7}, "axial_b_MHz": {"HSE06": -0.77, "DD-PBE0": -0.74, "r²SCAN": -0.72, "PBEsol": -0.56}, "principal_values_in_HSE06_MHz": [-22.2, -20.6, -19.3]}, {"nucleus": "¹⁷⁷Hf", "count": 1, "place_Å": "3.28 -1.47 2.94", "from_the_nearest_atom_with_the_most_spin_Å": 3.54, "neighbours": "7 O at 2.02 to 2.33 Å", "spin_on_each_atom": {"HSE06": -0.001, "DD-PBE0": -0.001, "r²SCAN": -0.001, "PBEsol": 0.001}, "spin_in_its_sphere_in_HSE06": {"d": -0.002}, "isotropic_a_MHz": {"HSE06": -9.7, "DD-PBE0": -9.52, "r²SCAN": -11.2, "PBEsol": -9.52}, "axial_b_MHz": {"HSE06": 0.7, "DD-PBE0": 0.7, "r²SCAN": 0.65, "PBEsol": 0.67}, "principal_values_in_HSE06_MHz": [-10.7, -10.1, -8.31], "axis_of_b_in_HSE06": "0.36 0.89 -0.28"}, {"nucleus": "¹⁷⁷Hf", "count": 1, "place_Å": "3.70 1.53 0.28", "from_the_nearest_atom_with_the_most_spin_Å": 3.1, "neighbours": "7 O at 2.05 to 2.23 Å", "spin_on_each_atom": {"HSE06": -0.005, "DD-PBE0": -0.004, "r²SCAN": -0.004, "PBEsol": -0.003}, "spin_in_its_sphere_in_HSE06": {"d": -0.004}, "isotropic_a_MHz": {"HSE06": -9.29, "DD-PBE0": -9.16, "r²SCAN": -9.78, "PBEsol": -8.37}, "axial_b_MHz": {"HSE06": -0.46, "DD-PBE0": -0.44, "r²SCAN": -0.47, "PBEsol": -0.38}, "principal_values_in_HSE06_MHz": [-10.2, -8.9, -8.77], "axis_of_b_in_HSE06": "0.40 0.77 -0.50"}, {"nucleus": "¹⁷O", "count": 1, "place_Å": "0.83 -0.51 -1.79", "from_the_nearest_atom_with_the_most_spin_Å": 2.48, "neighbours": "1 Si at 1.83 Å and 2 Hf at 2.12 Å", "spin_on_each_atom": {"HSE06": 0.017, "DD-PBE0": 0.017, "r²SCAN": 0.023, "PBEsol": 0.03}, "spin_in_its_sphere_in_HSE06": {"p": 0.015}, "isotropic_a_MHz": {"HSE06": -2.95, "DD-PBE0": -2.9, "r²SCAN": -4.35, "PBEsol": -2.87}, "core's_part_of_a_in_HSE06_MHz": 2.46, "axial_b_MHz": {"HSE06": -3.24, "DD-PBE0": -3.35, "r²SCAN": -4.23, "PBEsol": -5.02}, "principal_values_in_HSE06_MHz": [-9.43, 0.34, 0.25], "axis_of_b_in_HSE06": "-0.28 0.41 0.87", "quadrupole_coupling_eQVzz/h_MHz": {"HSE06": -2.86, "DD-PBE0": -2.83, "r²SCAN": -2.68, "PBEsol": -2.51}, "η_in_HSE06": 0.8}], "agreement_between_methods": {"about": "Each is against HSE06. The overlap is 1 − Σ|s − s′|/Σ(|s| + |s′|) over all atoms, and is 1 where their spins are the same. The counts and the mean are over the shells above that have a principal value of 5 MHz or more in HSE06, and the mean is of the changes' sizes, in the principal value whose axis lies nearest to that of HSE06's largest. DD-PBE0 has nearly HSE06's share of exact exchange in this host, so their agreement is little test.", "DD-PBE0": {"overlap_of_the_atoms'_spins": 0.99, "shells_with_the_same_sign_of_a": "7 of 7", "same_strongest_shell": true, "mean_change_in_the_largest_principal_value_percent": 2}, "r²SCAN": {"overlap_of_the_atoms'_spins": 0.97, "shells_with_the_same_sign_of_a": "7 of 7", "same_strongest_shell": true, "mean_change_in_the_largest_principal_value_percent": 12}, "PBEsol": {"overlap_of_the_atoms'_spins": 0.93, "shells_with_the_same_sign_of_a": "7 of 7", "same_strongest_shell": true, "mean_change_in_the_largest_principal_value_percent": 18}}, "host_crystal": {"space_group": "P2_1/c", "primitive_cell_Å": ["5.1136 0.0000 -0.0068", "0.0000 5.1816 0.0000", "-0.8647 0.0000 5.2237"], "supercell_matrix": [[-1, 2, -1], [1, 2, 1], [2, -1, -1]], "nearest_image_Å": 12.4}, "run_times": ["a rough start in PBEsol or PBEsol+U, an HSE06 relaxation, and the couplings in HSE06 and then in the three other methods, in VASP (144 atoms): 8,566 s on 16 vCPUs (Intel Xeon)."]}